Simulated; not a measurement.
{"formula": "CsLiI2", "space_group": "Cmc2_1", "property": "relaxed structure and formation energy", "method": {"name": "r²SCAN+rVV10", "program": "our DFT code"}, "notes": ["A learned potential took the relaxation's first steps, and DFT finished it. No distortion of lower symmetry was looked for, except any that an order of spins or orbitals brings, so the crystal may be unstable against one.", "The values with spin–orbit coupling rest on a further run, with no atom moved. All the others leave it out. In our tests on six compounds, our DFT code and VASP differed by 0.01 eV per atom on average in the coupling's effect on the formation energy.", "The hull is built from a list of measured and predicted phases of these elements, in the same method. Most of those were relaxed by a learned potential and then loosely by DFT, which in a few left the potential's cell as it was.", "A label such as Cs1 counts that element's sites, in the structure's order.", "The formation energy is relative to bcc Cs, bcc Li and solid I₂.", "The relaxed crystal is itself among the listed phases, one from the Materials Project.", "The gap of a halide in r²SCAN+rVV10 is typically 25 to 35% too narrow, by our tests.", "With spin–orbit coupling a gap in r²SCAN+rVV10 is usually too narrow, so it needn't be nearer the real one than the gap without."], "structure": {"cell": {"a": 4.597, "b": 20.407, "c": 13.454}, "sites": [["Cs", "4a", 0, 0.012, 0], ["Cs", "4a", 0, 0.1562, 0.2798], ["Li", "4a", 0, 0.2229, 0.9802], ["Li", "4a", 0, 0.3718, 0.2147], ["I", "4a", 0, 0.1898, 0.7828], ["I", "4a", 0, 0.3373, 0.549], ["I", "4a", 0, 0.3559, 0.0093], ["I", "4a", 0, 0.5018, 0.2578]], "relaxed_in": "r²SCAN+rVV10", "before_relaxation": {"source": "a calculated one from the Materials Project", "space_group": "Cmc2_1", "cell": {"a": 4.886, "b": 20.528, "c": 13.574}, "sites": [["Cs", "4a", 0, 0.0105, 0], ["Cs", "4a", 0, 0.1571, 0.2789], ["Li", "4a", 0, 0.2191, 0.9787], ["Li", "4a", 0, 0.368, 0.2157], ["I", "4a", 0, 0.1888, 0.7802], ["I", "4a", 0, 0.3374, 0.5432], ["I", "4a", 0, 0.3534, 0.008], ["I", "4a", 0, 0.4999, 0.2579]]}}, "values": {"formation_energy_eV_per_atom": -1.58, "energy_above_hull_meV_per_atom": 4, "cohesive_energy_eV_per_atom": 2.91, "band_gap_eV": 4.57, "gap_is_direct": true, "least_direct_gap_eV": 4.57, "density_g_per_cm3": 4.14, "volume_Å3_per_atom": 39.44, "magnetic_order": "none", "formation_energy_with_spin_orbit_eV_per_atom": -1.566, "band_gap_with_spin_orbit_eV": 4.32, "least_direct_gap_with_spin_orbit_eV": 4.32, "dimensions_of_bonding": 3, "is_polar": true, "nearest_neighbours_Å": {"Li–I": 2.72, "Cs–I": 3.86}, "neighbours": {"Cs1": "9 I at 3.90 to 4.66 Å, 3 Li (1 at 4.31 and 2 at 4.67 Å) and 3 Cs (1 at 4.53 and 2 at 4.60 Å)", "Cs2": "8 I at 3.86 to 3.91 Å [CsI₈ cube]", "Li1 and Li2": "4 I at 2.72 to 2.78 Å [LiI₄ tetrahedron, angles 102 to 113°]", "I1": "3 Li (1 at 2.74 and 2 at 2.78 Å) and 3 Cs (2 at 3.89 and 1 at 4.66 Å)", "I2 and I3": "2 Li at 2.74 to 2.78 Å (105 to 112° apart) and 4 Cs at 3.86 to 3.93 Å", "I4": "1 Li at 2.72 Å and 6 Cs (2 at 3.91, 2 at 4.00 and 2 at 4.17 Å)"}, "lowest_mixture_of_other_formulas": [{"formula": "Cs3Li2I5", "space_group": "C2/m", "share_of_atoms": 0.833, "formation_energy_eV_per_atom": -1.628, "structure_is_from": "the Materials Project"}, {"formula": "LiI", "space_group": "Fm-3m", "share_of_atoms": 0.167, "formation_energy_eV_per_atom": -1.365, "structure_is_from": "the Materials Project"}], "energy_above_that_mixture_meV_per_atom": 4}, "notes_on_the_results": {"notes": ["Through its 4 I, each Li shares corners with 5 Li (Li–I–Li 105 to 116°). That count leaves out Cs.", "Another structure of this formula, one built by analogy with a form of CsLiBr₂, in space group P4/nmm, lies 3 meV per atom above the crystal, which counts as a tie, and its volume is about 2% larger.", "No moments survive from a start with parallel spins.", "The band gap is direct, at Γ."], "on_the_method": {"known_error": "On compounds with a large volume per atom in our tests, it missed measured formation enthalpies by 0.06 eV per atom and volumes by 1.7% on average. Its competing phases and elements may have used any of our builds. Put on one zero, their energies agreed within 0.13 meV per atom in nine of ten, but about one magnetic run in fifty ended in another state."}}, "run_times": {"relaxation_and_ground_state": ["The learned potential PET-MAD, first guess at the structure, which DFT may not use (16 atoms): 26 s on 4 vCPUs (Intel Xeon).", "Our DFT code, r²SCAN+rVV10 single point, 2 runs (16 atoms): 16 s (10 k-points) and 44 s (20 k-points, spin-polarised) on 4 vCPUs (Intel Xeon).", "Our DFT code, r²SCAN+rVV10 relaxation, 2 runs (16 atoms): 17 s (20 k-points, 5 steps) and 22 s (81 k-points, 2 steps) on 16 vCPUs (Intel Xeon).", "Our DFT code, r²SCAN+rVV10 single point with band energies, 2 runs (16 atoms, 20 k-points): 15 s (bands at 10 k-points) and 17 s (bands at 26 k-points) on 16 vCPUs (Intel Xeon).", "Our DFT code, r²SCAN+rVV10 single point with band energies, 2 runs (16 atoms, 20 k-points): 28 s (bands at 7 k-points) and 33 s (bands at 5 k-points) on 4 vCPUs (Intel Xeon).", "Our DFT code, r²SCAN+rVV10+SOC single point with band energies, 2 runs (16 atoms, 10 k-points): 32 s (with a search for the band edges over many further k-points) and 39 s (bands at 8 k-points) on 16 vCPUs (Intel Xeon).", "Together these used 48 vCPU-minutes."]}}